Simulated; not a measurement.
{"defect": "a vacancy of O", "passivant": "2 F", "place": "0.4 Å into the amorphous Al₂O₃ from interface 2, amorphous In₃GaZn₂O₈ over amorphous Al₂O₃", "stack": "amorphous Al₂O₃ on amorphous In₃GaZn₂O₈", "series": ["the passivants of one O vacancy (at O214, a vacancy of O) in a stack of amorphous Al₂O₃ on amorphous In₃GaZn₂O₈, by the passivant", "2 F, at the vacancy that O214 leaves in a stack of amorphous Al₂O₃ on amorphous InGa₃Zn₂O₈, and in stacks made from the same glass, by the channel's share of In among In and Ga"], "model": "The clean cell has 270 atoms and is 11.0 × 11.0 Å in the plane. It repeats 15 Å of amorphous In₃GaZn₂O₈ and 12 Å of amorphous Al₂O₃, with no vacuum. The periodic stack has 15 Å of amorphous In₃GaZn₂O₈ and 12 Å of amorphous Al₂O₃, with two abrupt interfaces and no hydrogen. Both glasses were melted and quenched together, with walls to keep their cations from mixing, on the learned potential NEP89, and then annealed on the learned potential PET-MAD, while a restraint kept the layers from polarising along the normal. This one was chosen from 8 that r²SCAN relaxed, by their energies, gaps, built-in fields and odd coordinations. It was quenched as InGaZnO₄, and In then replaced half of the Ga, evenly in depth and on the sites with more neighbours. r²SCAN aged it by keeping whichever of 882 local disturbances lowered it, and relaxed its atoms and its period at a fixed area. The glass rearranged on that replacement, with atoms moving by up to 2.1 Å, so a site may have other neighbours than in the InGaZnO₄ stack. It is one model of many possible local structures.", "method": "Plane-wave PAW DFT in our DFT code, with waves that fade out about a cutoff of 510 eV and end at 561, the one k-point (¼, ¼, ¼) and 0.01 eV of Gaussian smearing. The meta-GGA r²SCAN and the screened hybrid HSE06 each relaxed all the atoms, at a fixed lattice. The learned potential PET-MAD, which knows no charge, relaxed 136 starts of the bare defect and 150 with the passivant, and proposed their forms. Rough neutral single points, and then the relaxed states' orbitals, suggested which charges could be stable with the Fermi level between about -0.4 and 3.9 eV on HSE06's scale below. No charge past ±4 was tried, nor past ±2 in a cell that differs from the clean one only by an O atom or an added H. r²SCAN relaxed the likeliest forms, and any that were built by rule, with the charge +2, +1 or 0 when bare and 0 with the passivant. In each charge that the bare defect or the passivated one held, it also relaxed any new form among the lowest two that another learned potential found from those forms and 32 or more distortions. For the bare and the passivated defect that search had two rounds, whose starts and forms are counted together, repeats included. The second had more and other distortions, and handed up to twice as many forms to r²SCAN. HSE06 relaxed the lowest of them, and further starts. Each charge's lowest state was then solved again with a free spin and a search for lower electronic states. A charge counts only if it stays at the defect, and its periodic images are removed by this study's own solution of Komsa and Pasquarello's model for layered dielectrics. The single points are only of the charges that HSE06 holds. So small a cell can't show a shallow level. A layer's band edges are calculated apart, in the same functional on a k-mesh, and lined up by the potential at its inner atoms. They are the bulk material's, and lack a thin layer's confinement, though a monolayer's are those of the lone sheet. A crystal's have r²SCAN's shift from spin–orbit coupling, which nothing else has, and a glass's lie in the tails of its bands. No energy has vibrations or temperature.", "known_errors": "Against 10 measured activation energies of H₂'s reaction with dangling bonds and of the H's loss, with zero-point terms, HSE06 was 0.35 eV off on average (16% of their size). That missed our marks, but beat predicting no change between like cases. The others' mean misses were: HISS 0.36 eV (17%), r²SCAN 0.39 eV (18%). At the Si and Ge of a channel, its barriers counted from H₂ in the gas were on average 0.33 eV too low (21%), and its energies to free an H atom 0.48 eV too high (18%). Some of the measured barriers count from H₂ dissolved in the oxide, which could move that first error by 0.1 eV (6%) either way. Those are all in Si, SiGe, SiC or SiO₂, and no other material's, passivant's or step's energy was checked. r²SCAN's anharmonic X–H stretches were on average 2.6% from 12 measured ones, some of them on free surfaces. That failed our check, as it did no better between like cases than predicting no change. Against 10 measured levels of dangling bonds at Si and SiC under SiO₂, HSE06 was 0.58 eV off on average (28% of the gap). That failed our check, as it did no better between like cases than predicting no change. On Si its +1/0 levels were on average 0.31 eV too low (28%), and its 0/−1 levels 0.13 eV too high (12%). On SiC those of a C adatom over a second-layer C, which may not be the measured centre, were 2.01 eV too high (62%). Against 46 measured levels of main-group defects in bulk crystals, placed in the middle of such stacks' channels, HSE06 gave a value for 43, and was 0.13 eV off on average (7% of the gap). That missed our marks, but beat predicting no change between like cases. Against 24 measured levels of transition metals placed likewise, HSE06 was 0.18 eV off on average (13% of the gap). That passed our check. Against 9 measured levels in insulators, which are less surely assigned, HSE06 gave a value for 7, and was 0.54 eV off on average (8% of the insulator's calculated gap), mostly too low. That missed our marks, but beat predicting no change between like cases. Against 36 measured valence offsets at insulators, HSE06 was 0.73 eV off on average (36% of their size), mostly too low. That missed our marks, but beat predicting no change between like cases. HSE06's isotropic hyperfine couplings were a median of 22% from 9 measured ones. That missed our marks, but beat predicting no change between like cases. A 4×4 k-mesh moved r²SCAN's formation energies of seven defects by up to 0.03 eV (about 1%) in a stack on Si that is 12 Å wide, and a Si vacancy's by 0.18 eV (about 5%) in one of 11 Å. The search for forms had one round unless the method says two, and it can miss a lower one, above all in a glass. After one round, a harder search put some charge over 0.1 eV lower in r²SCAN in 18 of 70 random defects, by 0.55 eV on average (19% of those formation energies) and up to 1.3. After two, a third round did so in 8 of 50 others, by 0.47 eV on average (23% of those formation energies) and up to 1.0. A state with fewer than two unpaired electrons had our DFT code's light search for lower electronic states, and its standard one lowered none of 180 such states. In 139 defects, VASP's r²SCAN levels on the same structures differed by 0.02 eV on average (0.8% of the first layer's HSE06 gap). In 73 cases drawn at random, a wider search from another seed found a passivated form over 0.1 eV lower in r²SCAN for 21, by up to 3.44 eV (74% of its binding energy). In 69 cases, VASP's r²SCAN binding energy on the same structures differed by 0.03 eV on average (0.5%).", "notes": ["The lone interstitial: In HSE06's charge −1 it brings the new bonds Al154–F271, Al161–F271 and Al170–O222.", "Bare: In r²SCAN charge +2 lies 0.45 eV lower, by its relaxation alone, once the defect has moved to a site nearby, which isn't counted here.", "Bare: In HSE06 these atoms have left their sites in the clean stack, by up to 1.5 Å: in charge +2, +1 and 0, Al148. The energies and levels of such a charge include that rearrangement.", "Bare: In HSE06's charge +2 the stack has rebonded well beyond the defect, and an atom over 5 Å away has moved by over 1 Å. Its energy and levels include that rearrangement.", "Bare: No vacancy was annealed. An ionic glass can close up around an ionised one, so charge +2 may reach lower forms, which would raise its levels. In two bulk cells of amorphous IGZO, anneals gained 0.5 to 0.9 eV, though much of that may have been the glass's own ageing.", "Bare: The defect may have further levels in its own layer's wider gap, since a charge whose orbital lies in the bands of amorphous In₃GaZn₂O₈ can't be kept on it here.", "Bare: At a level outside the gap of amorphous In₃GaZn₂O₈, one of the two charges would in time give its carrier to those bands. It stays at the defect here, since this thin cell's gap is wider or its own atoms hold it.", "With the passivant: In HSE06 these atoms have left their sites in the clean stack, by up to 1.6 Å: in charge 0, Al148. The energies and levels of such a charge include that rearrangement.", "With the passivant: No other charge was run, as no form had an orbital at the defect that could take one in that range. This cell can't show a shallow level.", "With the passivant: The defect may have further levels in its own layer's wider gap, since a charge whose orbital lies in the bands of amorphous In₃GaZn₂O₈ can't be kept on it here."], "conventions": "Edges, levels and orbitals count from each functional's own valence edge of amorphous In₃GaZn₂O₈, where that layer comes nearest to the bare defect, though a lone interstitial inside that layer counts from the edge at its own place. A built-in field makes that edge vary with depth, which moves any energy that changes the charge. A binding energy is what it takes to remove the passivant, and a reaction energy is negative where passivation gives energy off. An energy at an edge or at mid-gap has the Fermi level there in amorphous In₃GaZn₂O₈, and each defect in its lowest held charge. Atoms keep their numbers in the clean stack, added ones follow those, and z runs across the layers. Each near atom is at its periodic image nearest the defect, so a bond may cross the cell's edge. An IAO charge is an atom's charge in our DFT code's intrinsic atomic orbitals.", "band_edges_eV": {"HSE06": {"amorphous In₃GaZn₂O₈": {"valence": 0.0, "conduction": 2.26}, "amorphous Al₂O₃": {"valence": -0.49, "conduction": 4.94}}, "HISS": {"amorphous In₃GaZn₂O₈": {"valence": 0.0, "conduction": 3.19}, "amorphous Al₂O₃": {"valence": -0.59, "conduction": 5.92}}, "TASK": {"amorphous In₃GaZn₂O₈": {"valence": 0.0, "conduction": 2.07}, "amorphous Al₂O₃": {"valence": -0.62, "conduction": 5.5}}, "r²SCAN": {"amorphous In₃GaZn₂O₈": {"valence": 0.0, "conduction": 1.18}, "amorphous Al₂O₃": {"valence": -0.5, "conduction": 3.88}}}, "binding_energy_eV": {"against 2 free F atoms": {"with both in charge 0": {"HSE06": 10.41, "HISS": 10.87, "r²SCAN": 11.02}, "at the valence edge": {"HSE06": 5.04, "HISS": 4.3, "r²SCAN": 7.38}, "at mid-gap": {"HSE06": 7.3, "HISS": 7.48, "r²SCAN": 8.56}, "at the conduction edge": {"HSE06": 9.56, "HISS": 10.67, "r²SCAN": 9.74}}, "against 2 separate atoms of interstitial F, as found at one place 4.8 Å into the amorphous Al₂O₃": {"at the valence edge, where HSE06 gives that the charge −1": {"HSE06": 2.56, "r²SCAN": 2.45}, "at mid-gap, where HSE06 gives that the charge −1": {"HSE06": 2.56, "r²SCAN": 2.45}, "at the conduction edge, where HSE06 gives that the charge −1": {"HSE06": 2.56, "r²SCAN": 2.45}}}, "reaction_energy_at_mid-gap_eV": {"exchanging atoms with F₂ molecules": {"HSE06": -5.75, "HISS": -6.19, "r²SCAN": -6.85}, "from 2 HF, giving off H₂": {"r²SCAN": -1.22}}, "effect on the gap of amorphous In₃GaZn₂O₈": {"bare, it has the charge +2 across the gap, as a fixed charge or an ionised donor; with the passivant, it is neutral across the gap": ["HSE06", "HISS", "r²SCAN"]}, "lowest_held_charges_as_the_Fermi_level_rises_through_that_gap": {"bare": {"HSE06": ["+2"], "HISS": ["+2"], "TASK": ["+2", "0"], "r²SCAN": ["+2"]}, "passivated": {"HSE06": ["0"], "HISS": ["0"], "r²SCAN": ["0"]}}, "charge_transition_levels_eV": {"bare": {"+2/+1, which are never the lowest together in HSE06": {"HSE06": 3.37, "HISS": 4.0, "TASK": 2.53, "r²SCAN": 2.43}, "+2/0": {"HSE06": 2.69, "HISS": 3.28, "TASK": 1.99, "r²SCAN": 1.82}, "+1/0, which are never the lowest together in HSE06": {"HSE06": 2.0, "HISS": 2.57, "TASK": 1.45, "r²SCAN": 1.21}}, "passivated": "No deep level was found."}, "agreement_of_the_functionals": {"spread_of_the_binding_energy_at_mid-gap": "1.26 eV, or 17% of HSE06's binding energy", "all_give_the_reaction_with_the_elements_one_sign": true, "all_give_one_effect_on_the_gap": true}, "bare_at_mid-gap_in_HSE06": [{"charge": "+2", "net_spin_moment_mu_B": 0, "atoms": [{"atom": "Al177", "bonds_angstrom": {"O194": 1.743, "O267": 1.757, "O222": 1.765, "O114": 1.851}, "bond_angles_degrees": [84.0, 97.3, 103.8, 109.7, 119.5, 136.8], "iao_charge": 1.39, "iao_charge_in_the_clean_stack": 1.36}, {"atom": "Al148", "bonds_angstrom": {"O80": 1.802, "O209": 1.844, "O197": 1.845, "O222": 1.916}, "bond_angles_degrees": [89.0, 95.3, 97.9, 99.4, 109.4, 160.6], "iao_charge": 1.3, "iao_charge_in_the_clean_stack": 1.27}, {"atom": "In28", "bonds_angstrom": {"O114": 2.058, "O76": 2.067, "O94": 2.094, "O77": 2.192, "O80": 2.23}, "iao_charge": 1.22, "iao_charge_in_the_clean_stack": 1.25}, {"atom": "In32", "bonds_angstrom": {"O256": 2.032, "O209": 2.053, "O135": 2.123, "O257": 2.265, "O109": 2.331}, "iao_charge": 1.27, "iao_charge_in_the_clean_stack": 1.23}, {"atom": "O80", "bonds_angstrom": {"Al148": 1.802, "In26": 2.096, "In28": 2.23}, "bond_angles_degrees": [104.2, 109.6, 137.5], "iao_charge": -0.89, "iao_charge_in_the_clean_stack": -0.93}, {"atom": "Zn46", "bonds_angstrom": {"O65": 1.979, "O128": 1.997, "O77": 2.036, "O92": 2.2}, "bond_angles_degrees": [82.4, 90.0, 91.6, 117.9, 137.4, 144.3], "iao_charge": 1.52, "iao_charge_in_the_clean_stack": 1.54}, {"atom": "O114", "bonds_angstrom": {"Al181": 1.777, "Al177": 1.851, "In28": 2.058}, "bond_angles_degrees": [94.2, 114.5, 144.7], "iao_charge": -0.88, "iao_charge_in_the_clean_stack": -0.99}, {"atom": "O136", "bonds_angstrom": {"Al185": 1.747, "Al143": 1.847, "Zn55": 1.925}, "bond_angles_degrees": [117.1, 118.5, 119.7], "iao_charge": -1.02, "iao_charge_in_the_clean_stack": -1.05}], "distances_across_the_defect_angstrom": {"Al177–Al148": 3.03, "Al177–In28": 3.29, "Al148–In28": 3.76}, "new_bonds_angstrom": {"Ga15–O203": 2.21, "In28–O80": 2.23, "Zn46–O77": 2.04, "Zn46–O128": 2.0, "O114–Al177": 1.85, "Al148–O222": 1.92}, "broken_bonds_angstrom": {"In32–O80": 3.51, "Zn46–O114": 3.78, "Zn46–O136": 3.22, "Zn49–O80": 3.0, "O94–Al148": 3.76, "O97–Al187": 3.04, "Al159–O249": 2.58, "Al165–O222": 3.51}, "largest_move_of_a_host_atom_angstrom": {"within 5 Å": 1.4, "beyond": 1.14}, "included_correction_for_periodic_images_eV": 0.23}], "passivated_in_HSE06": [{"charge": "0", "net_spin_moment_mu_B": 0, "atoms": [{"atom": "F271", "bonds_angstrom": {"Al177": 1.77, "In28": 2.139}, "bond_angles_degrees": [137.5], "iao_charge": -0.51}, {"atom": "F272", "bonds_angstrom": {"Al177": 1.813, "Al160": 1.913}, "bond_angles_degrees": [99.7], "iao_charge": -0.51}, {"atom": "Al177", "bonds_angstrom": {"F271": 1.77, "O267": 1.782, "O194": 1.795, "O222": 1.804, "F272": 1.813}, "iao_charge": 1.39, "iao_charge_in_the_clean_stack": 1.36}, {"atom": "Al148", "bonds_angstrom": {"O209": 1.807, "O197": 1.929, "O222": 1.938, "O69": 2.063, "O80": 2.094, "O123": 2.167}, "iao_charge": 1.29, "iao_charge_in_the_clean_stack": 1.27}, {"atom": "In28", "bonds_angstrom": {"O114": 2.035, "O76": 2.076, "O77": 2.079, "O94": 2.096, "F271": 2.139}, "iao_charge": 1.26, "iao_charge_in_the_clean_stack": 1.25}, {"atom": "Zn49", "bonds_angstrom": {"O94": 1.928, "O109": 1.959, "O80": 2.048, "O63": 2.134}, "bond_angles_degrees": [93.7, 95.1, 106.4, 115.8, 115.9, 130.9], "iao_charge": 1.52, "iao_charge_in_the_clean_stack": 1.52}, {"atom": "O88", "bonds_angstrom": {"Ga16": 1.839, "Ga15": 1.874, "Zn51": 1.996}, "bond_angles_degrees": [104.2, 110.7, 124.2], "iao_charge": -0.93, "iao_charge_in_the_clean_stack": -0.97}, {"atom": "O94", "bonds_angstrom": {"Al155": 1.777, "Zn49": 1.928, "In28": 2.096}, "bond_angles_degrees": [96.7, 122.0, 139.6], "iao_charge": -0.99, "iao_charge_in_the_clean_stack": -0.95}], "distances_across_the_defect_angstrom": {"Al177–Al148": 3.17, "Al177–In28": 3.65, "Al148–In28": 4.58}, "new_bonds_angstrom": {"In28–F271": 2.14, "O69–Al148": 2.06, "O73–Al151": 1.93, "O123–Al148": 2.17, "Al148–O222": 1.94, "Al160–F272": 1.91, "Al177–F271": 1.77, "Al177–F272": 1.81}, "broken_bonds_angstrom": {"Zn49–O88": 2.87, "O94–Al148": 4.24, "O97–Al187": 2.96, "O124–Al155": 2.67, "Al151–O233": 2.67, "Al165–O222": 3.45}, "largest_move_of_a_host_atom_angstrom": {"within 5 Å": 1.57, "beyond": 0.36}, "included_correction_for_periodic_images_eV": -0.01, "near_atoms_angstrom": {"Al177": [-0.29, -0.05, -0.54], "F271": [0.4, 0.62, 0.94], "O222": [1.15, -1.13, -0.69], "O194": [-1.9, -0.29, 0.21], "O267": [-0.39, 1.52, -1.39], "F272": [-1.17, -0.93, -1.86], "Al148": [2.81, -0.42, 0.03], "O197": [2.44, 1.17, -1.0], "In28": [-0.25, 1.84, 2.58], "Al160": [-2.65, -1.61, -0.86], "O93": [-0.09, -2.28, 2.27], "Al162": [1.7, -1.73, -2.33], "O114": [-2.06, 2.13, 1.69], "O80": [2.77, 0.17, 2.03], "In26": [1.67, -1.37, 2.84], "O69": [2.71, -2.27, 0.94], "O76": [0.0, 3.69], "O94": [1.38, 3.04, 2.03], "O123": [3.5, -1.16, -1.89], "O212": [0.29, -2.78, -3.09], "Al165": [-0.78, -3.68, -1.99], "O244": [-2.41, -2.97, -2.1], "O73": [-4.1, -0.79, -1.44], "Zn49": [2.73, 2.01, 2.94], "O209": [4.57, -0.15, 0.33], "Al155": [1.8, 4.3, 0.86], "O77": [-0.74, 3.19, 4.08], "O63": [1.78, 2.08, 4.85], "Zn51": [1.48, -4.75, 3.01], "O109": [4.68, 2.18, 2.96], "Ga15": [0.9, 3.77, 4.7], "O88": [2.34, 4.68, 3.9], "Ga16": [3.86, 5.19, 4.79]}}], "higher_forms_with_the_passivant": {"charge 0": {"HSE06": [{"eV_higher": 0.18, "net_spin_moment_mu_B": 0, "new_bonds_angstrom": {"In28–F271": 2.18, "O69–Al148": 1.94, "O73–Al151": 1.95, "O123–Al148": 1.9, "Al148–O222": 1.97, "Al158–F272": 1.91, "Al177–F271": 1.8, "Al177–F272": 1.91}, "broken_bonds_angstrom": {"Zn49–O88": 2.81, "O80–Al148": 2.75, "O94–Al148": 4.43, "O97–Al187": 2.99, "O124–Al155": 2.81, "Al151–O233": 2.69, "Al165–O222": 3.28}}], "r²SCAN": [{"eV_higher": 0.17, "net_spin_moment_mu_B": 0, "new_bonds_angstrom": {"In28–F271": 2.18, "O69–Al148": 1.94, "O73–Al151": 1.96, "O123–Al148": 1.91, "Al148–O222": 1.98, "Al158–F272": 1.92, "Al177–F271": 1.81, "Al177–F272": 1.9}, "broken_bonds_angstrom": {"Zn49–O88": 2.79, "O80–Al148": 2.73, "O94–Al148": 4.42, "O97–Al187": 2.99, "O124–Al155": 2.83, "Al151–O233": 2.66, "Al165–O222": 3.29}}, {"eV_higher": 0.67, "net_spin_moment_mu_B": 0, "new_bonds_angstrom": {"In28–F271": 2.24, "In28–F272": 2.2, "O73–Al151": 1.92, "Al177–F271": 1.77, "Al181–F272": 1.79}, "broken_bonds_angstrom": {"In28–O94": 2.96, "O97–Al187": 2.55, "Al151–O233": 2.72, "Al165–O222": 2.82}}, {"eV_higher": 0.73, "net_spin_moment_mu_B": 0, "new_bonds_angstrom": {"In28–F271": 2.24, "Al148–F271": 2.05, "Al158–F272": 1.91, "Al170–O222": 2.06, "Al177–F271": 1.93, "Al177–F272": 1.9}, "broken_bonds_angstrom": {"O97–Al187": 2.75, "Al165–O222": 2.91}}, {"eV_higher": 0.8, "net_spin_moment_mu_B": 0, "new_bonds_angstrom": {"In28–F271": 2.23, "Al148–F271": 2.05, "Al160–F272": 1.96, "Al170–O222": 2.03, "Al177–F271": 1.89, "Al177–F272": 1.83}, "broken_bonds_angstrom": {"O97–Al187": 2.65, "Al165–O222": 3.04}}]}}, "run_times": ["r²SCAN relaxation in our DFT code, 53 runs (269 to 271 atoms): 64 to 722 s each on 16 vCPUs (AMD EPYC, Intel Xeon).", "search of the defect's forms with the learned potential PET-MAD, 6 runs (269 to 271 atoms): 298 to 685 s each on 16 vCPUs (AMD EPYC, Intel Xeon).", "r²SCAN single point with a search for lower states in our DFT code, 7 runs (269 to 271 atoms): 129 to 491 s each on 16 vCPUs (AMD EPYC, Intel Xeon).", "r²SCAN rough single points on the proposed forms in our DFT code, 25 runs (269 to 271 atoms): 29 to 348 s each on 16 vCPUs (AMD EPYC, Intel Xeon).", "relaxations with a learned potential, and not DFT, 10 runs (269 to 271 atoms): 9 to 22 s each on one shared H100.", "HSE06 relaxation in our DFT code, 6 runs (269 to 271 atoms): 16 to 32 s each on one H200.", "HSE06 single point with a search for lower states in our DFT code (270 atoms): 598 s on 32 vCPUs (AMD EPYC).", "HSE06 single point with a search for lower states in our DFT code, 5 runs (269 to 271 atoms): 34 to 59 s each on one H200.", "HISS single point with a search for lower states in our DFT code, 4 runs (269 to 271 atoms): 56 to 81 s each on one H200.", "HISS single point with a search for lower states in our DFT code (270 atoms): 909 s on 32 vCPUs (Intel Xeon).", "TASK single point with a search for lower states in our DFT code, 4 runs (269 to 270 atoms): 136 to 319 s each on 16 vCPUs (AMD EPYC, Intel Xeon).", "HSE06 relaxation in our DFT code (271 atoms): 261 s on 16 vCPUs (AMD EPYC)."]}